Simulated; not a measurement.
{"material": "amorphous Ti₀.₆Ta₀.₄O₂.₂ on GaN", "family": "amorphous insulators on GaN and silicon carbide", "design": {"channel": "GaN", "host": "Ti", "guest": "Ta", "share": 0.4, "nitrogen": 0}, "what": "one cell of amorphous Ti₀.₆Ta₀.₄O₂.₂", "formula": "Ta12Ti18O66", "method": "Quenched from the melt with the learned potential PET-MAD, which also gave the vibrations, and relaxed with its cell in r²SCAN (our DFT code). The gap with vibrations is from one snapshot, so its difference from the gap at rest is noisy. A gap is at Γ. It passes over one filled level for every 20 anions, and up to as many empty ones that are spread over fewer than ten atoms. The optical permittivity is from r²SCAN in VASP.", "check_against_measurements": {"summary": "Barriers for holes were compared with 18 photoemission values from three groups, mostly of simple oxides on GaN. A change of insulator within one group's values was 0.63 eV off, against 1.03 eV for predicting no change, but among the metal oxides alone it was hardly better than predicting no change. Barriers for electrons failed the same check (1.6 eV off, no better than no change), and oxynitrides, the interface's own dipole and the other properties are unchecked.", "properties": {"barrier for holes": {"bar": "missed, with an error in a change of 0.63 eV, where 0.5 was allowed and predicting no change gives 1.03", "least_change_taken_as_resolved": "0.65 eV"}}, "failed": {"barrier for electrons": "an error in a change of 1.63 eV, against a bar of 0.50 and 1.60 for predicting no change"}}, "known_limit": "Against 12 measured cases on GaN and SiC, ten of this method's conduction edges were within about 0.8 eV, as often high as low. MgO's was about 3 eV too low, and that of an oxide of Al and Ti 1.5 eV too high. So a change in the barrier for electrons between insulators was no better than predicting none.", "caveats": ["By our own rule, a cell is partly crystallised if its cations' strongest Bragg peak is over half a perfect crystal's. Glassy ones have 0.15 to 0.4 of it, and some lie between.", "The hybrid's gaps of these glasses can miss those of real films by about 2 eV either way. Silica's is 9.9 eV against a measured 8.9 (Afanas'ev and Stesmans, 2000), and MgO's barriers on GaN are 2.3 eV for holes and 0.1 for electrons, against a measured 1.2 and 2.8 (Supardan and colleagues, 2019)."], "quench_ps": 14.1, "partly_crystallised": false, "density_g_cm3": 5.227, "optical_permittivity_zz": 4.563, "gap_ev": {"r2scan": 3.559, "hse06": 4.732, "dielectric_dependent_pbe0": 5.203, "dielectric_dependent_pbe0_with_vibrations": 4.789}, "cations": {"Ta": {"anions_around": 5.75, "median_bond_angstrom": 1.985}, "Ti": {"anions_around": 5.444, "median_bond_angstrom": 1.93}}, "largest_force_left_ev_angstrom": 0.25, "structure_from_learned_potential": {"lattice_angstrom": [[11.18, 0.0, 0.0], [0.0, 11.18, 0.0], [0.0, 0.0, 11.18]], "sites_fractional": [["O", 0.5227, 0.1026, 0.1504], ["Ti", 0.2281, 0.6936, 0.7068], ["O", 0.3097, 0.6431, 0.9801], ["O", 0.1767, 0.3079, 0.8674], ["Ti", 0.6543, 0.8546, 0.2621], ["Ti", 0.1507, 0.632, 0.3991], ["O", 0.6095, 0.492, 0.2804], ["O", 0.0992, 0.0317, 0.8855], ["O", 0.6399, 0.9115, 0.103], ["O", 0.8239, 0.5752, 0.2252], ["Ta", 0.3838, 0.8206, 0.394], ["O", 0.2951, 0.0168, 0.0879], ["Ti", 0.9057, 0.8204, 0.0894], ["O", 0.5589, 0.1243, 0.6005], ["O", 0.6426, 0.2011, 0.3421], ["Ta", 0.9821, 0.1375, 0.2014], ["Ta", 0.8284, 0.8735, 0.5946], ["O", 0.88, 0.7182, 0.6553], ["Ti", 0.5291, 0.7699, 0.6686], ["O", 0.7792, 0.2154, 0.746], ["O", 0.6105, 0.345, 0.8351], ["Ta", 0.1639, 0.6559, 0.0774], ["O", 0.1539, 0.2361, 0.4649], ["O", 0.3503, 0.1468, 0.5147], ["O", 0.0967, 0.0693, 0.3028], ["O", 0.0327, 0.1705, 0.7248], ["O", 0.7398, 0.4709, 0.9802], ["O", 0.0684, 0.1678, 0.0626], ["O", 0.1344, 0.4963, 0.0267], ["O", 0.9948, 0.662, 0.3858], ["Ta", 0.4487, 0.9583, 0.1161], ["O", 0.3805, 0.399, 0.9719], ["O", 0.1533, 0.9882, 0.5436], ["O", 0.4322, 0.8484, 0.5511], ["O", 0.5824, 0.348, 0.106], ["O", 0.9148, 0.2554, 0.5247], ["O", 0.4675, 0.8604, 0.9763], ["O", 0.8529, 0.8341, 0.4414], ["O", 0.4721, 0.8334, 0.2339], ["Ti", 0.0538, 0.2109, 0.8867], ["Ta", 0.5477, 0.4462, 0.6893], ["Ta", 0.6698, 0.2056, 0.1676], ["O", 0.9051, 0.5031, 0.7887], ["O", 0.816, 0.1042, 0.1992], ["O", 0.5569, 0.6221, 0.6124], ["Ti", 0.6597, 0.8696, 0.9337], ["O", 0.9811, 0.4741, 0.5512], ["Ti", 0.1246, 0.9916, 0.7152], ["Ti", 0.801, 0.391, 0.8505], ["O", 0.2073, 0.6397, 0.2314], ["O", 0.145, 0.468, 0.3853], ["O", 0.6954, 0.171, 0.9965], ["O", 0.3424, 0.9872, 0.3413], ["O", 0.273, 0.0717, 0.7276], ["O", 0.9903, 0.2857, 0.2854], ["Ti", 0.8892, 0.1505, 0.6418], ["Ta", 0.0387, 0.3462, 0.4358], ["O", 0.7905, 0.3326, 0.1851], ["O", 0.4165, 0.3319, 0.6909], ["O", 0.5464, 0.4266, 0.5162], ["Ta", 0.5813, 0.5658, 0.4225], ["O", 0.4909, 0.1316, 0.826], ["O", 0.4872, 0.5383, 0.8178], ["O", 0.9442, 0.9758, 0.673], ["O", 0.5407, 0.5962, 0.0269], ["O", 0.3825, 0.7371, 0.7568], ["Ta", 0.8617, 0.5515, 0.6318], ["O", 0.665, 0.8545, 0.6225], ["O", 0.9199, 0.2979, 0.9136], ["O", 0.1455, 0.8343, 0.7376], ["O", 0.5986, 0.7554, 0.8281], ["O", 0.7633, 0.5775, 0.4775], ["O", 0.6871, 0.9908, 0.8377], ["Ti", 0.4559, 0.6868, 0.9194], ["O", 0.8156, 0.811, 0.224], ["Ti", 0.837, 0.6783, 0.349], ["O", 0.6144, 0.9609, 0.3753], ["Ti", 0.6507, 0.1533, 0.8447], ["O", 0.1705, 0.8246, 0.0197], ["O", 0.9955, 0.9586, 0.1171], ["O", 0.2021, 0.644, 0.5584], ["O", 0.723, 0.4544, 0.6831], ["Ti", 0.7226, 0.4696, 0.1522], ["Ti", 0.1428, 0.979, 0.0324], ["Ti", 0.643, 0.0945, 0.4641], ["Ta", 0.2233, 0.0764, 0.428], ["O", 0.4369, 0.6525, 0.396], ["Ta", 0.4069, 0.1629, 0.677], ["O", 0.9955, 0.6902, 0.0866], ["O", 0.2005, 0.5571, 0.7877], ["O", 0.6548, 0.7187, 0.3504], ["O", 0.2263, 0.791, 0.3906], ["Ti", 0.2368, 0.4528, 0.9095], ["O", 0.7857, 0.0522, 0.5367], ["Ti", 0.5344, 0.4362, 0.97], ["O", 0.8116, 0.8166, 0.9599]]}, "structure_after_r2scan": {"lattice_angstrom": [[10.858, 0.144, 0.125], [0.144, 11.029, -0.003], [0.125, -0.003, 10.851]], "sites_fractional": [["O", 0.4823, 0.1213, 0.181], ["Ti", 0.2652, 0.7262, 0.6662], ["O", 0.2926, 0.6661, 0.9869], ["O", 0.2257, 0.2821, 0.8139], ["Ti", 0.677, 0.868, 0.2988], ["Ti", 0.1491, 0.6271, 0.3497], ["O", 0.6441, 0.4735, 0.2831], ["O", 0.1035, 0.0297, 0.8852], ["O", 0.6366, 0.9591, 0.1436], ["O", 0.8654, 0.5296, 0.2236], ["Ta", 0.3708, 0.774, 0.3918], ["O", 0.2848, 0.9891, 0.0969], ["Ti", 0.9173, 0.8191, 0.0683], ["O", 0.5568, 0.1842, 0.6587], ["O", 0.6237, 0.2142, 0.353], ["Ta", 0.9696, 0.1511, 0.2086], ["Ta", 0.8083, 0.8968, 0.5748], ["O", 0.8662, 0.7353, 0.6305], ["Ti", 0.535, 0.7668, 0.6906], ["O", 0.7819, 0.2187, 0.77], ["O", 0.6067, 0.3507, 0.8504], ["Ta", 0.1213, 0.6272, 0.0225], ["O", 0.1782, 0.2385, 0.501], ["O", 0.3964, 0.1333, 0.511], ["O", 0.1148, 0.0955, 0.306], ["O", 0.0361, 0.1637, 0.7215], ["O", 0.748, 0.4691, 0.992], ["O", 0.0648, 0.1721, 0.0621], ["O", 0.1399, 0.4859, 0.9256], ["O", 0.9938, 0.6823, 0.3809], ["Ta", 0.4388, 0.9597, 0.1703], ["O", 0.37, 0.3956, 0.9829], ["O", 0.1562, 0.979, 0.529], ["O", 0.4069, 0.806, 0.5672], ["O", 0.5991, 0.33, 0.1182], ["O", 0.9161, 0.2782, 0.542], ["O", 0.4789, 0.8562, 0.0205], ["O", 0.8248, 0.8779, 0.4099], ["O", 0.5027, 0.8168, 0.2653], ["Ti", 0.0809, 0.213, 0.8766], ["Ta", 0.5544, 0.4481, 0.7016], ["Ta", 0.6618, 0.16, 0.1718], ["O", 0.9047, 0.5276, 0.8003], ["O", 0.8086, 0.0814, 0.2449], ["O", 0.5714, 0.6149, 0.6256], ["Ti", 0.6452, 0.8913, 0.9477], ["O", 0.0137, 0.4918, 0.5696], ["Ti", 0.1145, 0.988, 0.7089], ["Ti", 0.8133, 0.3968, 0.8511], ["O", 0.126, 0.578, 0.1803], ["O", 0.1698, 0.4679, 0.389], ["O", 0.6771, 0.143, 0.9962], ["O", 0.342, 0.9606, 0.3378], ["O", 0.2705, 0.0577, 0.7125], ["O", 0.9985, 0.2965, 0.3084], ["Ti", 0.877, 0.1585, 0.6441], ["Ta", 0.0591, 0.3527, 0.4567], ["O", 0.8266, 0.2732, 0.1525], ["O", 0.3939, 0.369, 0.7002], ["O", 0.5606, 0.4105, 0.5271], ["Ta", 0.6044, 0.5453, 0.428], ["O", 0.4483, 0.1611, 0.8576], ["O", 0.4704, 0.541, 0.8348], ["O", 0.9367, 0.98, 0.6586], ["O", 0.5259, 0.5898, 0.0544], ["O", 0.39, 0.7675, 0.7864], ["Ta", 0.8717, 0.564, 0.6339], ["O", 0.6446, 0.8683, 0.6202], ["O", 0.9505, 0.3133, 0.9002], ["O", 0.1421, 0.8266, 0.7279], ["O", 0.6107, 0.7541, 0.853], ["O", 0.7858, 0.5495, 0.4736], ["O", 0.6295, 0.9925, 0.8231], ["Ti", 0.4496, 0.6971, 0.9483], ["O", 0.8137, 0.7801, 0.2006], ["Ti", 0.8428, 0.6545, 0.3252], ["O", 0.5971, 0.9813, 0.3985], ["Ti", 0.6222, 0.1601, 0.8357], ["O", 0.1036, 0.8158, 0.0222], ["O", 0.9873, 0.9718, 0.1419], ["O", 0.2267, 0.7, 0.4937], ["O", 0.7375, 0.4509, 0.6906], ["Ti", 0.7572, 0.4245, 0.1534], ["Ti", 0.1297, 0.9778, 0.0432], ["Ti", 0.5858, 0.1261, 0.4819], ["Ta", 0.237, 0.0802, 0.4296], ["O", 0.4492, 0.6194, 0.3943], ["Ta", 0.3763, 0.1891, 0.7063], ["O", 0.9477, 0.6643, 0.0153], ["O", 0.2522, 0.578, 0.726], ["O", 0.6739, 0.7112, 0.373], ["O", 0.2546, 0.7424, 0.2732], ["Ti", 0.2868, 0.4493, 0.843], ["O", 0.7534, 0.0761, 0.555], ["Ti", 0.527, 0.4334, 0.9982], ["O", 0.8134, 0.8785, 0.9586]]}, "run_times": ["r²SCAN and HSE06 on the channel's crystal in our DFT code (4 atoms): 11 s on 16 vCPUs (Intel Xeon).", "melt, quench and vibrations of the glass with PET-MAD, 6 runs (96 atoms): 2,387 to 5,076 s each on 4 vCPUs (AMD EPYC).", "r²SCAN relaxation of the glass in our DFT code, 6 runs (96 atoms): 138 to 1,057 s each on 16 vCPUs (AMD EPYC, Intel Xeon).", "levels of the glass in our DFT code, once with HSE06 and twice with dielectric-dependent PBE0, 6 runs (96 atoms): 223 to 655 s each on 16 vCPUs (AMD EPYC, Intel Xeon).", "melt and quench of the insulator on the channel with PET-MAD, 10 runs (289 atoms): 790 to 1,932 s each on 16 vCPUs (AMD EPYC, Intel Xeon).", "r²SCAN relaxation of the stack in our DFT code, 10 runs (379 atoms): 419 to 1,369 s each on 16 vCPUs (AMD EPYC, Intel Xeon)."]}